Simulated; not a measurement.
{"formula": "Y2Cu3Zn2", "space_group": "C2/m", "property": "optical response and colour of a metal", "method": {"name": "r²SCAN", "program": "dft", "known_error": "In our tests on 21 metals, its reflectance near 633 nm missed the measured one by 4 percentage points in the median, but by 19 to 28 in copper, TiN and AuAl₂, and in an earlier test by 38 in VN."}, "notes": ["The spectrum is that of independent particles, without local fields or spin–orbit coupling. The free electrons' damping isn't calculated, but taken as 0.1 eV. The transitions between bands are smeared by 0.1 eV, and their lifetimes, which would smooth peaks and dips, are left out.", "A reflectance is a flat surface's at normal incidence, and the colour is that of its mirror reflection in daylight. They and ε are means over polarisations. The film is free-standing and has that mean ε, and the sunlight is AM1.5G. The sphere is far smaller than the wavelength, and a value for a range is a mean over photon energy.", "r²SCAN puts the filled d bands of Cu too high, so any transitions from them begin too low, in a true metal by some tenths of an eV.", "The lowest plasmon is taken as the first energy at which ε₁ rises through zero with an ε₂ under 2, or under 5 if that zero is sharp. The strongest peak of energy loss can lie far higher. Over 8 eV ε₁ often grazes zero, so the plasmon can be many eV wide, and another zero could have counted. Its energy hasn't been tested against measurement."], "structure": {"cell": {"a": 9.973, "b": 4.094, "c": 6.468, "beta": 111.34}, "sites": [["Y", "4i", 0.3603, 0, 0.2376], ["Cu", "2a", 0, 0, 0], ["Cu", "4i", 0.1046, 0, 0.4207], ["Zn", "4i", 0.3491, 0, 0.7626]], "relaxed_in": "r²SCAN", "starting_structure": "a calculated one from the Alexandria database"}, "values": {"unscreened_plasma_energy_of_free_electrons_eV": 4.25, "least_unscreened_plasma_energy_over_polarisations_eV": 3.24, "polarisation_of_plasmon_and_onset": "in the direction in which the crystal conducts best", "lowest_plasmon_eV": 13.13, "interband_onset_eV": null, "reflectance_percent": {"450 nm": 50, "550 nm": 57, "633 nm": 61, "650 nm": 62}, "permittivity_at_633_nm": {"ε1": -7.3, "ε2": 13}, "interband_ε2": {"0.5 eV": 86, "0.75 eV": 60, "1 eV": 40, "1.25 eV": 26, "1.5 eV": 19, "2 eV": 13, "3 eV": 9.2, "5 eV": 5.5}, "plasmonic_quality_−ε1/ε2_at_633_nm": 0.55, "colour_CIELAB": {"L*": 80, "a*": -1, "b*": 7, "C*": 7}, "sunlight_absorbed_by_an_opaque_piece_percent": 34, "daylight_through_a_10_nm_film_percent": 33, "width_of_hyperbolic_range_eV": 0.0, "absorption_of_a_small_sphere_in_water_um2_per_um3": {"400 to 700 nm": 24, "700 to 1350 nm": 4.8}, "mean_interband_ε2_from_800_to_2500_nm": 43}, "ground_state": {"method": "r²SCAN", "program": "dft", "energy_above_hull_meV_per_atom": 60, "magnetic_order": "none"}, "notes_on_the_results": {"notes": ["The free electrons' plasma energy is 4.25 eV (5.5 along b, 3.7 at 42° from c and 3.2 at 21° from a). The plasmon is given for light polarised in the direction in which the crystal conducts best. That polarisation's ε₁ first rises through zero at 4.38 eV, but with an ε₂ of 5.5 that is too damped to count as a plasmon. The lowest zero that is sharp, or has little loss, is the plasmon at 13.13 eV.", "For light polarised in the direction in which the crystal conducts best, the ε₂ of the transitions between bands is already over 1 at 0.3 eV, the lowest energy that is looked at, so no onset is given. A clear window, in which it stays under 1 just above the plasmon, is looked for only where the plasmon lies under 5 eV.", "At 633 nm, depending on the polarisation, the reflectance runs from 58 to 66%, a contrast of 9 points by the unrounded values.", "The absorption of a small sphere of it in water has no strong, clear peak between 0.5 and 5 eV, but rises to 84 μm² per μm³ by 5 eV. The sphere's plasmon needs ε₁ near −3.5 and a small ε₂.", "From 4.38 eV to 4.95 eV, ε₁ is negative for one polarisation and positive for another, and that is the widest of several such stretches. But to count as hyperbolic it has to be larger in size than ε₂ in both, and no such range is 0.05 eV wide. Within that stretch it comes nearest at 4.76 eV, where ε is −2.3 + 4.8i at 17° from c and 1.2 + 6.8i along b."]}, "run_times": {"this_property": ["r²SCAN single point with independent-particle optics (7 atoms, 525 k-points, 100 bands, k·p interpolation between the k-points): 1.7 min on 4 vCPUs (AMD EPYC)."]}}